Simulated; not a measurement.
{"formula": "CuAg2In2", "space_group": "C2/c", "property": "plasma frequency and Fermi velocity", "method": {"name": "r²SCAN", "program": "The DFT code and BoltzTraP2 26.3.1", "known_error": "In our tests on 28 metals, its plasma frequencies missed the measured ones by 13% in the median and were mostly too high, most of all in the magnets Fe and FeSn, at 1.7 and 2.6 times the measured."}, "notes": ["BoltzTraP2 interpolated the bands from 7145 irreducible k-points. The sums over the Fermi surface are at 300 K, without spin–orbit coupling. The plasma frequency is Drude's, unscreened. All electrons are taken to have one mean free path λ, which isn't calculated. Correlations that make electrons heavier are left out."], "structure": {"cell": {"a": 13.007, "b": 5.549, "c": 5.312, "beta": 102.8}, "sites": [["Cu", "4e", 0, 0.0028, 0.25], ["Ag", "8f", 0.1776, 0.1278, 0.1081], ["In", "8f", 0.1079, 0.3611, 0.5595]], "relaxed_in": "r²SCAN", "starting_structure": "a calculated one from the Alexandria database"}, "values": {"plasma_frequency_eV": 5.87, "rms_fermi_velocity_1e5_m_per_s": 10.9, "resistivity_times_mean_free_path_1e-16_ohm_m2": 16.3, "lowest_plasma_frequency_eV": 5.16, "highest_plasma_frequency_eV": 6.58, "resistivity_times_mean_free_path_along_best_axis_1e-16_ohm_m2": 13.5, "resistivity_times_mean_free_path_along_worst_axis_1e-16_ohm_m2": 20.0}, "ground_state": {"method": "r²SCAN", "program": "dft", "energy_above_hull_meV_per_atom": 81, "magnetic_order": "none"}, "notes_on_the_results": {"notes": ["The plasma frequency is 6.58 eV at 31° from the normal to the ab plane, 5.79 along b and 5.16 at 11° from [10−1], with a root mean square of 5.87. On their own k-mesh, these sums have 0.21 states per eV and atom at the Fermi level.", "The resistivity times λ is 13.5 × 10⁻¹⁶ Ω m² at 33° from [101], 16.7 along b and 20.0 at 14° from [10−1], with a harmonic mean of 16.3."]}, "run_times": {"this_property": ["r²SCAN single point with band energies, 17 runs (10 atoms, 240 k-points): from 15 s (bands at 119 k-points) to 88 s (bands at 1,021 k-points) on 16 vCPUs, summing to 8.7 min.", "BoltzTraP2, band interpolation and Boltzmann transport, 4 runs (10 atoms, 6 bands): from 10 s (342 irreducible k-points) to 38 s (2,444 irreducible k-points) on 4 vCPUs (AMD EPYC), summing to 70 s.", "BoltzTraP2, band interpolation and Boltzmann transport (10 atoms, 6 bands, 7,145 irreducible k-points): 1.9 min on 32 vCPUs (AMD EPYC).", "Together these used 3.4 vCPU-hours."]}}